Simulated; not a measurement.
{"formula": "YbNi3Ga2", "space_group": "P6/mmm", "property": "electric field gradients and quadrupole couplings", "method": {"name": "r²SCAN", "program": "our DFT code", "known_error": "In our tests on 74 crystals, none a known magnet or with a U, 83 quadrupole couplings lay typically 10% from the measured ones, but small ones can be far off, and in four salts with nearly degenerate d orbitals Fe's Mössbauer splittings were mostly 1.6 to 3 times too large."}, "notes": ["The gradients are for atoms at rest. Vzz is the tensor's principal value of largest size. A coupling is the size of eQVzz/h, for the isotope's tabulated quadrupole moment Q (Stone, IAEA, INDC(NDS)-0833, 2021). A site's number counts its element's sites in the structure's order.", "Spin–orbit coupling is left out, which can move the gradients at and beside Yb. In our tests it moved some heavy elements' by next to nothing, and Bi's in Bi₂Se₃ by over half.", "The gradients are those of the magnetic state, whose order, uneven filling of the orbitals or slight distortion can give a site a gradient or an asymmetry that the structure's symmetry forbids. Where it makes a site's atoms differ, the largest is given. An NQR line leaves out the hyperfine field of that order, which would split it.", "The remaining notes are on the crystal's structure and ground state.", "r²SCAN binds trivalent Yb too weakly, by about 0.6 eV for each Yb atom beyond its usual error, and divalent YbCl₂ by 0.4, in our tests against measurement. It also puts Yb's filled 4f levels too high, which narrows the gap of a compound of divalent Yb or closes it."], "caution": "Some of these results are doubtful; see the notes after them.", "structure": {"cell": {"a": 8.888, "c": 3.841}, "sites": [["Yb", "1a", 0, 0, 0], ["Yb", "2d", "1/3", "2/3", 0.5], ["Ni", "3f", 0.5, 0, 0], ["Ni", "6l", 0.1791, 0.3582, 0], ["Ga", "6k", 0.32, 0, 0.5]], "relaxed_in": "r²SCAN", "starting_structure": "a calculated one from the Materials Project"}, "values": {"sites": {"Yb1": {"Vzz_1e21_V_per_m2": null}, "Yb2": {"Vzz_1e21_V_per_m2": null}, "Ni1": {"Vzz_1e21_V_per_m2": 1.58, "asymmetry": 0.17, "isotope": "61Ni", "quadrupole_coupling_size_MHz": 6.18, "highest_NQR_line_MHz": 3.11}, "Ni2": {"Vzz_1e21_V_per_m2": 1.48, "asymmetry": 0.75, "isotope": "61Ni", "quadrupole_coupling_size_MHz": 5.8, "highest_NQR_line_MHz": 3.16}, "Ga": {"Vzz_1e21_V_per_m2": -8.83, "asymmetry": 0.56, "Vzz_axis": "along c", "isotope": "69Ga", "quadrupole_coupling_size_MHz": 36.5, "highest_NQR_line_MHz": 19.2}}}, "ground_state": {"method": "r²SCAN", "program": "our DFT code", "energy_above_hull_meV_per_atom": 0, "magnetic_order": "ferromagnetic", "kind_of_order_is_decided_in_this_method": false}, "notes_on_the_results": {"notes": ["In 10²¹ V/m², Vzz comes out as +16.5 (asymmetry 0.00) at Yb1 and +0.09 (asymmetry 0.00) at Yb2. That isn't given as a value, since the f shell may be partly filled, and this calculation can't be relied on for which of its orbitals are filled.", "By Löwdin's projections, Ga's p orbital along the axis of Vzz holds 0.93 electrons, and the two across it 0.77 each on average. These counts move charge from anions to cations, so they compare only between sites with like neighbours, and to about 0.03 electron. In our tests an imbalance of under 0.2 electron followed the gradient poorly.", "The gradient at Ni1 and Ni2 is less sure than the known error says. In our repeats of gradients over 0.3 × 10²¹ V/m² that passed our other checks, our DFT code's and VASP's sizes differed by over a quarter at 17 of 48 sites of Ni and 12 of 44 of Ir, against 4% of all others.", "At Ni1 and Ni2, a coarser mesh of k-points may change the gradient by up to a quarter, or by 0.04 × 10²¹ V/m² where it is small.", "The remaining notes are on the crystal's structure and ground state.", "Two compounds that might be among its lowest competing phases, Yb₂Ni₁₄Ga₃ (structure by analogy, space group P6_3/mmc, with 38 atoms in its primitive cell) and Yb₂Ni₅Ga₅ (structure by analogy, space group Pm, with 36 atoms in its primitive cell), went uncalculated, so the energy above the hull may be too low.", "The magnetic order is undecided, since the lowest states are too close to rank with confidence. DFT often gives a metal weak moments that the real one lacks, so this one's may not be real.", "Spin–orbit coupling takes the ground state's density of states at the Fermi level from 0.90 to 1.47 per eV per atom. So large a change may come from a sharp peak, and is then unreliable."]}, "run_times": {"this_property": ["Our DFT code, r²SCAN single point with electric field gradients, 2 runs (18 atoms, 833 k-points, spin-polarised): 9.0 to 17 min each on 32 vCPUs (AMD EPYC).", "Our DFT code, r²SCAN single point with electric field gradients (18 atoms, 468 k-points, spin-polarised): 3.2 min on 16 vCPUs (AMD EPYC).", "Our DFT code, r²SCAN single point, with its SCF unconverged (18 atoms, 648 k-points, spin-polarised): 6.6 min on 16 vCPUs (AMD EPYC).", "Our DFT code, r²SCAN single point (18 atoms, 648 k-points, spin-polarised): 13 min on 32 vCPUs (AMD EPYC).", "Together these used 23 vCPU-hours."]}}